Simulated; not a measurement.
{"formula": "Pb2Se5", "space_group": "P1", "property": "surface energy and band edges", "of": {"face": "(-1 1 1)", "terminations": ["Se, with Pb at 1.51 Å beneath it as cut", "Se, with Pb at 1.03 Å beneath it as cut"]}, "method": {"name": "r²SCAN+rVV10 on a slab", "program": "dft"}, "notes": ["The cut parts a slightly buckled plane of atoms, and a face that ends in the whole plane can have very different values.", "The slab's two sides differ, so its energy and stress are their means, and any pair of numbers is in the order of the terminations.", "The slab is bare and stoichiometric. A learned potential (PET-OMat) chose its cut.", "The values leave out spin–orbit coupling.", "The remaining notes are on the crystal's structure and ground state.", "The ground state's two gaps alone don't show whether spin–orbit coupling has inverted the bands.", "Without spin–orbit coupling, the gap in r²SCAN+rVV10 of a compound of Pb, Bi or Po can be far wider than the real one, as it is in PbTe and Bi₂Te₃."], "caution": "Some of these results are doubtful; see the notes after them.", "structure": {"cell": {"a": 5.412, "b": 6.06, "c": 6.213, "alpha": 95.35, "beta": 94.67, "gamma": 106.42}, "sites": [["Pb", "1a", 0, 0, 0], ["Pb", "1a", 0.2205, 0.483, 0.4666], ["Se", "1a", -0.0156, -0.0627, 0.4948], ["Se", "1a", 0.1411, 0.5626, 0.99], ["Se", "1a", 0.5566, 0.5569, 0.8929], ["Se", "1a", 0.5732, 0.246, 0.2475], ["Se", "1a", 0.5778, 1.0054, 0.5402]], "relaxed_in": "r²SCAN+rVV10", "starting_structure": "a calculated one from the Alexandria database", "slab": {"atoms": 42, "thickness_A": 22.0, "surface_cell": {"a": 6.89, "b": 7.9, "gamma": 75.3}}}, "values": {"mean_surface_energy_J_per_m2": null, "ionisation_energy_eV": null, "electron_affinity_eV": null}, "ground_state": {"method": "r²SCAN+rVV10", "program": "dft", "energy_above_hull_meV_per_atom": 88, "magnetic_order": "none"}, "notes_on_the_results": {"notes": ["As cut, the slab seems to have an electric field inside, from a polar cut or from charge that passes between its sides, and it wasn't relaxed. Another termination of this face needn't have one. Such a field tilts a slab's levels, and makes its energy depend on its thickness. So its figures are unreliable, and none is given as a value.", "The cut breaks 9.5 Pb–Se (2.96 to 3.34 Å) bonds per nm², besides 1.9 Pb–Se (3.47 Å) contacts, for the two new faces together.", "The remaining notes are on the crystal's structure and ground state.", "The crystal's relaxation moved far from the starting structure."], "on_the_method": {"known_error": "None applies, since it gives no value."}}, "run_times": {"this_property": ["The learned potential PET-OMat, first guess at the structure, which DFT may not use (7 atoms): 11 s on 4 vCPUs (AMD EPYC).", "The learned potential PET-OMat, screening and relaxations of candidate slabs, 5 runs (at most 128 atoms): from 52 s (1 face) to 2.4 min (12 faces) on 16 vCPUs, summing to 6.3 min.", "r²SCAN+rVV10 single point, 30 runs: from 5 s (7 atoms, 180 k-points) to 5.5 min (84 atoms, 10 k-points, cell with vacuum) on 16 vCPUs, summing to 36 min.", "r²SCAN+rVV10 single point, 5 runs: from 11 s (7 atoms, 180 k-points) to 25 s (7 atoms, 990 k-points) on 16 vCPUs, summing to 86 s.", "r²SCAN+rVV10 single point (7 atoms, 1,080 k-points): 85 s on 4 vCPUs (AMD EPYC 9R45).", "r²SCAN+rVV10 relaxation in a fixed cell (28 atoms, 12 k-points, cell with vacuum, 9 steps): 81 s on 16 vCPUs (Intel Xeon).", "r²SCAN+rVV10 relaxation in a fixed cell, 5 runs (cell with vacuum): from 61 s (21 atoms, 16 k-points, 9 steps) to 5.4 min (84 atoms, 8 k-points, 12 steps) on 16 vCPUs, summing to 13 min.", "HSE06 single point with band energies (7 atoms, 80 k-points, bands at 8 k-points): 53 s on 16 vCPUs (Intel Xeon).", "HSE06 single point with band energies, 2 runs (7 atoms, 80 k-points): 31 s (bands at 14 k-points) and 38 s (bands at 15 k-points) on 16 vCPUs (AMD EPYC).", "r²SCAN+rVV10 single point with band energies, 2 runs (7 atoms, bands at 1 k-point): 18 s (80 k-points) and 23 s (112 k-points) on 4 vCPUs (Intel Xeon).", "r²SCAN+rVV10 single point with band energies (84 atoms, 10 k-points, bands at 11 k-points, cell with vacuum): 7.1 min on 16 vCPUs (Intel Xeon).", "HSE06 single point (21 atoms, 16 k-points, cell with vacuum): 3.2 min on 16 vCPUs (Intel Xeon).", "Together these used 19 vCPU-hours.", "These runs were for 10 cuts of its faces together."]}}